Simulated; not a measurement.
{"material": "amorphous SiO₂/largely crystalline HfO₂ with an oxide layer of 50% Rb and 50% Zr", "family": "dipole layers between amorphous silica and largely crystalline hafnia", "design": {"dopant": "Rb", "codopant": "Zr", "share": 50}, "added_cations_1e14_per_cm2": {"Rb": 3.63, "Zr": 3.63}, "method": "Learned potentials made this structure. NEP89 quenched the two films, and PET-MAD relaxed them, and then, with every mass set to 25 u, melted the middle of the stack at 5000 K, held it at 3200 K for 4.5 ps, cooled it to 1400 K in 9 ps and then to 100 K, and relaxed it. r²SCAN at 500 eV (PAW, Γ point, dipole correction) then relaxed it for up to 12 steps, towards 0.12 eV/Å. Atoms tagged 0 stayed where the potentials put them, and those tagged 2 moved as one body. The undoped stacks' and crystalline oxides' values were calculated beforehand in the DFT code, with the same PAW files. A threshold shift is the vacuum step of a blank, which is the same stack with a layer of HfO₂, less this stack's.", "check_against_measurements": "This method missed its check: for six elements, differences between mean shifts were 0.32 V off, where 0.25 was allowed and predicting no change gives 0.44. That supports a large change's direction, and not its size. The other quantities are unchecked. No measured shift was compared for Rb. No measured shift was compared for Zr.", "limits": "There is no silicon channel, gate metal or fixed charge, and the layer was put at the interface by hand. The potentials have no explicit long-range electrostatics. PET-MAD's energies favour large dipoles more than r²SCAN's do, so it probably exaggerates differences between layers. The slab's free faces can set its gap. The melt's height is fixed by an assumed volume for each oxide, which the added thickness mostly repeats.", "note": "This is one small glass. Its step scatters from glass to glass by 0.6 to 1.2 V, depending on the layer, so only the mean of many is a prediction. A state's shares are as the DFT code divides it among the atoms, and another division would give other shares.", "zero_of_the_shifts": "The blank only adds HfO₂ to HfO₂, which should shift nothing, yet its vacuum step lies 0.26 ± 0.05 V from that of the stack with no layer, for an unknown cause. So the zero of these shifts is unsure by about that much, and those from the blank were mostly more negative than the measured ones.", "threshold_shift_of_all_cells_V": {"mean": -1.13, "standard_error": 0.084, "cells": 127, "mean_from_the_stack_with_no_layer": -0.869}, "r2SCAN": {"vacuum_step_hafnia_less_silica_eV": -0.928, "slab_gap_eV": 3.729, "highest_filled_state_shares": {"O": 0.95, "Si": 0.04, "Hf": 0.0, "Rb": 0.01, "Zr": 0.0}, "lowest_empty_state_shares": {"O": 0.39, "Si": 0.0, "Hf": 0.6, "Rb": 0.0, "Zr": 0.0}, "threshold_shift_V": -0.099, "largest_force_left_eV_per_angstrom": 0.06, "dopants": {"Rb": {"effective_coordination_number": 5.72, "oxygen_bond_angstrom": 3.049, "share_of_its_oxygens_on_Si": 0.76, "share_of_its_oxygens_on_Hf": 0.24}, "Zr": {"effective_coordination_number": 5.27, "oxygen_bond_angstrom": 2.066, "share_of_its_oxygens_on_Si": 0.45, "share_of_its_oxygens_on_Hf": 0.55}}, "Si_O_Si_bridges": 42, "oxygens_on_one_Si": 12, "O_O_bonds": 0}, "structure_from_the_learned_potentials": {"cell_angstrom": [10.5, 10.5, 29.0], "elements": "O Si O Si O O O O O O Si O Si O O O O Si O Si O O O Si O O Si O O O O Si Si Si O O Si O Si O O O O O O O Si Si Si O Si O Si Si O Si O O O O Si O Si Si O O O O O O Si O O Hf O O O O O O O Hf O O Hf O O Hf Hf Hf Hf O O O O O Hf O O O O O Hf O Hf Hf Hf O Hf O Hf Hf O O O Hf O Hf Hf O O O O Hf O O O O O O Hf O O Hf O O Hf O O Hf Hf O O O O Rb O O Zr Rb O O O Zr O Rb Rb Zr O O Zr O", "tags": "100011000101101101011011100110011111000111001110001001111000010000000100112112122211122211122211212112212121122112112112212212222112221121122211111111111111111111", "positions_angstrom": [[0.466, 4.042, 12.382], [8.499, 0.38, 6.315], [6.005, 5.307, 7.907], [9.253, 5.872, 6.85], [5.919, 0.25, 13.029], [7.092, 3.691, 9.685], [2.183, 1.842, 8.096], [8.112, 10.235, 7.758], [0.698, 2.908, 6.176], [6.501, 9.147, 9.5], [9.8, 2.844, 7.023], [10.08, 5.497, 10.263], [0.981, 1.777, 9.191], [5.594, 0.103, 7.289], [9.223, 2.902, 10.658], [7.352, 2.009, 11.968], [1.512, 9.627, 7.764], [7.238, 8.727, 10.909], [10.091, 1.973, 8.359], [9.494, 6.955, 9.711], [4.532, 4.067, 9.789], [7.318, 10.379, 5.303], [8.012, 9.914, 11.771], [4.358, 5.086, 15.282], [3.757, 9.512, 12.669], [7.854, 5.862, 6.018], [1.434, 7.113, 6.001], [8.238, 0.789, 14.285], [2.586, 8.598, 9.748], [1.994, 0.681, 5.735], [9.397, 4.352, 7.389], [2.244, 9.208, 13.225], [1.411, 1.197, 14.972], [10.449, 3.955, 10.87], [5.774, 8.573, 14.363], [5.959, 8.298, 11.822], [5.011, 2.874, 6.1], [5.503, 6.865, 5.8], [4.252, 7.87, 5.808], [8.207, 7.447, 10.611], [1.298, 8.977, 11.93], [1.016, 0.371, 10.069], [9.069, 6.907, 8.114], [4.816, 9.271, 5.092], [1.615, 0.029, 13.884], [0.013, 8.236, 9.833], [7.69, 2.384, 10.393], [2.5, 8.381, 8.156], [2.096, 2.129, 6.491], [8.59, 2.023, 6.293], [1.164, 9.247, 10.364], [5.71, 4.23, 5.519], [5.738, 3.947, 8.784], [7.515, 0.619, 12.845], [0.51, 5.87, 14.335], [5.317, 9.235, 13.003], [7.13, 7.99, 17.236], [1.685, 7.072, 7.62], [0.053, 6.23, 5.882], [9.991, 10.393, 6.009], [1.025, 9.971, 6.234], [0.792, 0.512, 16.316], [6.66, 10.376, 8.471], [6.28, 5.552, 6.306], [3.852, 8.416, 7.275], [5.303, 1.534, 5.218], [3.381, 3.003, 6.066], [5.571, 2.79, 7.645], [1.128, 8.597, 5.406], [1.164, 3.127, 10.091], [5.718, 0.02, 5.666], [2.946, 6.941, 5.315], [0.098, 2.247, 14.715], [7.975, 9.22, 18.59], [6.241, 9.204, 22.088], [6.175, 10.328, 18.423], [0.873, 8.171, 16.616], [6.238, 3.957, 22.09], [4.423, 8.964, 16.703], [7.991, 3.631, 23.9], [7.991, 8.882, 23.901], [4.489, 5.071, 22.383], [9.942, 8.329, 18.874], [0.847, 0.12, 20.028], [9.767, 1.483, 19.693], [9.739, 9.205, 22.085], [0.997, 1.189, 23.848], [7.989, 10.32, 22.375], [1.022, 4.138, 18.286], [2.624, 1.552, 19.752], [7.925, 3.837, 18.129], [9.743, 1.23, 21.894], [4.491, 1.189, 23.847], [2.737, 3.958, 22.09], [2.365, 7.935, 14.136], [6.332, 5.234, 18.148], [4.491, 10.319, 22.376], [4.749, 7.674, 19.482], [0.988, 3.629, 23.908], [6.136, 2.654, 18.14], [7.774, 7.744, 19.946], [6.24, 6.481, 21.898], [2.739, 7.735, 23.48], [8.032, 2.572, 19.728], [2.739, 2.482, 23.475], [9.282, 1.524, 16.098], [9.74, 2.484, 23.476], [2.784, 5.362, 18.332], [0.904, 9.566, 17.99], [0.985, 8.882, 23.902], [0.99, 5.07, 22.382], [9.577, 6.545, 19.757], [9.294, 0.166, 17.828], [2.742, 1.235, 21.888], [8.057, 0.071, 20.239], [2.896, 6.62, 19.798], [4.486, 3.629, 23.904], [6.292, 6.39, 19.791], [4.2, 9.404, 18.583], [9.743, 3.954, 22.089], [7.983, 1.192, 23.845], [0.964, 5.661, 20.121], [0.996, 6.442, 23.852], [0.988, 10.321, 22.375], [7.99, 5.234, 20.271], [2.744, 6.485, 21.896], [2.738, 9.209, 22.093], [9.739, 6.481, 21.898], [7.992, 6.441, 23.853], [2.329, 8.326, 18.96], [6.203, 1.39, 19.746], [6.238, 1.232, 21.889], [4.491, 8.879, 23.901], [6.241, 7.733, 23.48], [4.419, 0.072, 20.288], [0.892, 2.742, 19.996], [9.74, 7.737, 23.477], [4.537, 5.253, 20.248], [9.595, 5.215, 18.236], [6.238, 2.484, 23.473], [7.992, 5.071, 22.38], [4.49, 6.438, 23.857], [2.702, 0.222, 18.199], [4.444, 2.536, 19.954], [4.511, 3.872, 16.312], [8.227, 4.773, 13.858], [1.276, 4.592, 16.324], [9.991, 2.617, 17.868], [1.339, 4.037, 14.297], [3.872, 2.021, 11.426], [8.059, 3.043, 16.271], [7.015, 1.15, 9.518], [3.77, 6.42, 16.105], [1.713, 6.746, 15.63], [3.242, 4.846, 14.1], [5.178, 1.247, 15.767], [3.54, 6.076, 11.327], [5.614, 7.547, 16.012], [5.795, 5.723, 14.866], [2.658, 2.863, 18.183], [4.454, 3.912, 18.36], [2.581, 2.254, 14.78]]}, "structure_after_r2SCAN": {"cell_angstrom": [10.5, 10.5, 29.0], "elements": "O Si O Si O O O O O O Si O Si O O O O Si O Si O O O Si O O Si O O O O Si Si Si O O Si O Si O O O O O O O Si Si Si O Si O Si Si O Si O O O O Si O Si Si O O O O O O Si O O Hf O O O O O O O Hf O O Hf O O Hf Hf Hf Hf O O O O O Hf O O O O O Hf O Hf Hf Hf O Hf O Hf Hf O O O Hf O Hf Hf O O O O Hf O O O O O O Hf O O Hf O O Hf O O Hf Hf O O O O Rb O O Zr Rb O O O Zr O Rb Rb Zr O O Zr O", "tags": "100011000101101101011011100110011111000111001110001001111000010000000100112112122211122211122211212112212121122112112112212212222112221121122211111111111111111111", "positions_angstrom": [[0.226, 3.966, 12.32], [8.499, 0.38, 6.315], [6.005, 5.307, 7.907], [9.253, 5.872, 6.85], [5.604, 0.261, 12.753], [7.082, 3.69, 9.674], [2.183, 1.842, 8.096], [8.112, 10.235, 7.758], [0.698, 2.908, 6.176], [6.436, 9.111, 9.432], [9.8, 2.844, 7.023], [9.97, 5.479, 10.231], [0.974, 1.779, 9.185], [5.594, 0.103, 7.289], [9.167, 2.806, 10.58], [7.249, 1.995, 11.937], [1.512, 9.627, 7.764], [7.067, 8.66, 10.871], [10.091, 1.973, 8.359], [9.405, 6.954, 9.713], [4.528, 4.072, 9.786], [7.318, 10.379, 5.303], [7.797, 9.848, 11.751], [3.862, 4.977, 15.093], [3.435, 9.519, 12.581], [7.854, 5.862, 6.018], [1.434, 7.113, 6.001], [7.785, 0.649, 14.243], [2.508, 8.577, 9.756], [1.994, 0.681, 5.735], [9.397, 4.352, 7.389], [1.947, 9.166, 13.199], [0.869, 1.13, 14.889], [10.323, 3.926, 10.791], [5.402, 8.637, 14.235], [5.709, 8.269, 11.705], [5.011, 2.874, 6.1], [5.503, 6.865, 5.8], [4.252, 7.87, 5.808], [8.084, 7.409, 10.599], [1.044, 8.926, 11.882], [0.988, 0.373, 10.055], [9.069, 6.907, 8.114], [4.816, 9.271, 5.092], [1.239, -0.06, 13.869], [-0.098, 8.248, 9.774], [7.622, 2.357, 10.376], [2.5, 8.381, 8.156], [2.096, 2.129, 6.491], [8.59, 2.023, 6.293], [1.063, 9.235, 10.325], [5.71, 4.23, 5.519], [5.738, 3.947, 8.784], [7.222, 0.565, 12.741], [0.156, 5.885, 14.126], [5.006, 9.246, 12.833], [6.476, 7.93, 17.022], [1.685, 7.072, 7.62], [0.053, 6.23, 5.882], [9.991, 10.393, 6.009], [1.025, 9.971, 6.234], [0.144, 0.46, 16.182], [6.66, 10.376, 8.471], [6.28, 5.552, 6.306], [3.852, 8.416, 7.275], [5.303, 1.534, 5.218], [3.381, 3.003, 6.066], [5.571, 2.79, 7.645], [1.128, 8.597, 5.406], [1.108, 3.156, 10.061], [5.718, 0.02, 5.666], [2.946, 6.941, 5.315], [-0.419, 2.186, 14.556], [7.266, 9.173, 18.382], [5.47, 9.143, 21.87], [5.445, 10.265, 18.198], [0.197, 8.15, 16.372], [5.467, 3.896, 21.872], [3.721, 8.857, 16.476], [7.22, 3.57, 23.682], [7.219, 8.821, 23.683], [3.717, 5.01, 22.165], [9.207, 8.258, 18.652], [0.111, 0.058, 19.827], [9.042, 1.434, 19.504], [8.968, 9.144, 21.867], [0.226, 1.128, 23.63], [7.218, 10.259, 22.157], [0.284, 4.109, 18.142], [1.9, 1.491, 19.543], [7.184, 3.775, 17.924], [8.971, 1.169, 21.676], [3.72, 1.128, 23.629], [1.966, 3.897, 21.872], [2.111, 7.884, 14.092], [5.604, 5.183, 17.934], [3.72, 10.258, 22.158], [4.002, 7.611, 19.256], [0.217, 3.568, 23.69], [5.422, 2.588, 17.95], [7.017, 7.69, 19.715], [5.469, 6.42, 21.68], [1.968, 7.674, 23.262], [7.31, 2.511, 19.525], [1.968, 2.421, 23.257], [8.705, 1.498, 15.945], [8.969, 2.423, 23.258], [2.048, 5.352, 18.098], [0.187, 9.495, 17.798], [0.214, 8.821, 23.684], [0.218, 5.008, 22.164], [8.809, 6.488, 19.544], [8.597, 0.126, 17.637], [1.971, 1.174, 21.67], [7.299, 0.012, 20.025], [2.157, 6.572, 19.584], [3.714, 3.568, 23.686], [5.536, 6.329, 19.58], [3.484, 9.342, 18.353], [8.972, 3.893, 21.871], [7.212, 1.131, 23.627], [0.209, 5.596, 19.895], [0.225, 6.38, 23.634], [0.217, 10.26, 22.157], [7.227, 5.174, 20.055], [1.973, 6.424, 21.678], [1.967, 9.148, 21.875], [8.968, 6.42, 21.68], [7.22, 6.38, 23.635], [1.602, 8.273, 18.744], [5.473, 1.318, 19.534], [5.467, 1.17, 21.671], [3.72, 8.817, 23.683], [5.47, 7.672, 23.262], [3.678, 0.006, 20.067], [0.164, 2.69, 19.827], [8.969, 7.676, 23.259], [3.781, 5.189, 20.022], [8.84, 5.17, 18.027], [5.467, 2.422, 23.255], [7.22, 5.01, 22.162], [3.719, 6.377, 23.639], [1.998, 0.168, 17.995], [3.716, 2.48, 19.735], [3.955, 3.758, 16.12], [7.857, 5.002, 13.807], [0.583, 4.56, 16.174], [9.303, 2.591, 17.705], [0.904, 3.957, 14.234], [3.624, 2.266, 11.622], [7.404, 2.984, 16.071], [6.966, 1.13, 9.509], [3.232, 6.258, 15.941], [1.194, 6.737, 15.518], [2.829, 4.651, 13.871], [4.678, 1.142, 15.57], [3.437, 6.072, 11.339], [4.993, 7.508, 15.793], [5.26, 5.681, 14.655], [1.917, 2.836, 17.998], [3.723, 3.852, 18.149], [2.055, 2.185, 14.786]]}, "run_times": ["melt and quench of 2 cells with the learned potential PET-MAD, 64 runs (162 atoms): 2,123 to 4,220 s each on 4 vCPUs (AMD EPYC, Intel Xeon).", "r²SCAN relaxation, 127 runs (162 atoms): 100 to 1,238 s each on 16 vCPUs (AMD EPYC, Intel Xeon).", "HSE06 single point, 4 runs (162 atoms): 411 to 592 s each on 16 vCPUs (AMD EPYC)."]}